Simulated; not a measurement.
{"formula": "Yb2Pt(BO3)2", "space_group": "P-1", "property": "magnetic ground state among collinear orders", "method": {"name": "r²SCAN", "program": "dft", "known_error": "On compounds of Ce, Yb and the actinides in our tests, it told rightly whether a magnet has a net moment or is an antiferromagnet in 29 of 41, and gave moments to 30 of 43 that have no magnetic order. Its competing phases and elements may have used any of our builds. Put on one zero, their energies agreed within 0.13 meV per atom in nine of ten, but about one magnetic run in fifty ended in another state."}, "notes": ["The moments are spins alone, and a site's is that within a sphere whose radius is about 0.4 of its atom's shortest bond.", "A label such as O3 counts that element's sites, in the structure's order.", "The values with spin–orbit coupling rest on a further run, with no atom moved and the spins started along c. All the others leave it out.", "r²SCAN binds trivalent Yb too weakly, by about 0.6 eV for each Yb atom beyond its usual error, and divalent YbCl₂ by 0.4, in our tests against measurement. It also puts Yb's filled 4f levels too high, which narrows the gap of a compound of divalent Yb or closes it.", "r²SCAN can give a metal moments that are too large, or that the real one lacks, and can choose the wrong order."], "caution": "Some of these results are doubtful; see the notes after them.", "values": {"magnetic_order": "ferromagnetic", "kind_of_order_is_decided_in_this_method": false, "net_moment_μB_per_formula_unit": 2.0, "magnetisation_T": 0.17, "site_moments_μB": {"Yb": 0.77, "Pt": 0.21, "O3": 0.03}, "spin_polarisation_at_fermi_level_percent": -100, "whole_band_gap_of_the_insulating_spin_eV": 3.59, "with_spin_orbit": {"sizes_of_spin_moments_μB": {"Yb": 0.68, "Pt": 0.17}, "net_spin_moment_μB_per_formula_unit": 1.73}, "without_it_on_the_same_k_points": {"sizes_of_spin_moments_μB": {"Yb": 0.77, "Pt": 0.21}, "net_spin_moment_μB_per_formula_unit": 2.0}, "list_of_orders": [{"order": "parallel spins", "energy_meV_per_magnetic_atom": 0}, {"order": "spins opposed in none of the Pt–Pt pairs at 5.43 Å, all at 6.46 Å, all of the Yb–Yb pairs at 3.63 Å and none at 3.66 Å", "energy_meV_per_magnetic_atom": 1.4}, {"order": "spins opposed in all of the Pt–Pt pairs at 5.43 Å, none at 6.46 Å, all of the Yb–Yb pairs at 3.63 Å and all at 3.66 Å", "energy_meV_per_magnetic_atom": 1.6}]}, "structure": {"cell": {"a": 4.187, "b": 5.429, "c": 6.475, "alpha": 81.02, "beta": 70.85, "gamma": 75.71}, "sites": [["Yb", "2i", 0.1659, 0.3731, 0.2328], ["Pt", "1a", 0, 0, 0], ["B", "2i", 0.4458, 0.7605, 0.2752], ["O", "2i", 0.1632, 0.7017, 0.4331], ["O", "2i", 0.3458, 0.4413, 0.8506], ["O", "2i", 0.4586, 0.0064, 0.7659]], "relaxed_in": "r²SCAN", "starting_structure": "a calculated one from the Alexandria database"}, "ground_state": {"method": "r²SCAN", "program": "dft", "energy_above_hull_meV_per_atom": 279}, "notes_on_the_results": {"notes": ["By their coarse meshes of k-points, the list's energies can be several meV off.", "The polarisation is averaged over about 0.1 eV, and is negative since it favours the minority spin.", "The crystal's relaxation moved far from the starting structure.", "The magnetic order is undecided, since the lowest states are too close to rank with confidence. One of them has opposed spins and no net moment, and the values are for another.", "This is the lowest state found from 23 collinear starts. The list's distances and energies, per Yb, are from rougher runs with fewer k-points, on the structure relaxed from parallel spins. With the full k-points, and relaxed only where that promised a gain, the best other state lies 1.4 meV per Yb higher. The list leaves out further states, from +2.1 up.", "It is a half-metal, with its gap in the majority spin.", "With an open 4f shell on Yb, the crystal may really have a gap: in our tests r²SCAN left none in NaYbS₂, to which HSE06 gave 2.2 eV."]}}